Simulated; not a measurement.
{"formula": "Ba2ZrTaO6", "space_group": "Fm-3m", "property": "surface energy and work function", "of": {"face": "(1 1 0)", "termination": "half a plane of O, with Ba2ZrTaO2 at 1.47 Å beneath it as cut"}, "method": {"name": "r²SCAN on a slab", "program": "dft", "known_error": "In our r²SCAN tests, work functions were 0.2 eV too low on average and up to 0.7 (37 faces of 16 crystals), and five elements' mean surface energies within 21% of measurement; compounds' are untested."}, "notes": ["The surface stress is rough: in our test on one face of a metal, it went from 0.8 to 1.9 N/m with the mesh and the thickness.", "The cut leaves half of one plane on each side, and a face that ends in a whole plane can have very different values.", "The cut breaks 24.7 Ba–O (2.93 Å), 4.1 Ta–O (2.02 Å) and 4.1 Zr–O (2.13 Å) bonds per nm², for the two new faces together.", "The slab is bare and stoichiometric. A learned potential (PET-OMat) chose its cut and starting positions, from which r²SCAN relaxed it. A reconstruction may have been missed, and no other thickness was tried.", "The values leave out spin–orbit coupling."], "caution": "Some of these results are doubtful; see the notes after them.", "values": {"surface_energy_J_per_m2": 1.45, "work_function_eV": 2.81, "tensile_surface_stress_averaged_over_directions_N_per_m": 0.7, "outer_atoms_move_out_from_slab_middle_A": {"O": {"least": -0.37, "greatest": -0.2}}}, "structure": {"cell": {"a": 8.297}, "sites": [["Ba", "8c", 0.25, 0.25, 0.25], ["Zr", "4a", 0, 0, 0], ["Ta", "4b", 0.5, 0.5, 0.5], ["O", "24e", 0.2561, 0, 0]], "relaxed_in": "r²SCAN", "starting_structure": "a calculated one from the Open Quantum Materials Database", "slab": {"atoms": 40, "thickness_A": 11.7, "surface_cell": {"a": 5.87, "b": 8.3, "gamma": 90.0}}}, "ground_state": {"method": "r²SCAN", "program": "dft", "energy_above_hull_meV_per_atom": 15, "magnetic_order": "none"}, "notes_on_the_results": {"notes": ["Those differ slightly, which adds to the error of any difference between the runs, and can by itself fail a check.", "Another cut of this face gives 1.49 J/m²."]}, "run_times": {"this_property": ["The learned potential PET-OMat, first guess at the structure, which DFT may not use (10 atoms): 11 s on 4 vCPUs (AMD EPYC).", "The learned potential PET-OMat, screening and relaxations of candidate slabs, 3 runs (at most 112 atoms): from 46 s (1 face) to 2.7 min (8 faces) on 16 vCPUs, summing to 4.6 min.", "r²SCAN relaxation in a fixed cell (30 atoms, 49 k-points, cell with vacuum, 5 steps): 2.7 min on 16 vCPUs (Intel Xeon).", "r²SCAN single point (30 atoms, 100 k-points, cell with vacuum): 65 s on 16 vCPUs (Intel Xeon).", "r²SCAN single point, 2 runs (10 atoms): 71 s (1,600 k-points) and 2.4 min (1,610 k-points) on 4 vCPUs (Intel Xeon).", "r²SCAN single point, 5 runs: from 41 s (40 atoms, 70 k-points, cell with vacuum) to 2.2 min (60 atoms, 60 k-points, cell with vacuum) on 16 vCPUs (Intel Xeon), summing to 6.7 min.", "r²SCAN relaxation in a fixed cell, 4 runs (cell with vacuum): from 16 s (30 atoms, 49 k-points, 6 steps) to 52 s (60 atoms, 28 k-points, 7 steps) on 16 vCPUs, summing to 2.3 min.", "Together these used 4.9 vCPU-hours.", "These runs were for 5 cuts of its faces together."]}}